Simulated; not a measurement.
{"material": "a (100) superlattice of rutile TiO₂ and ZrO₂, with 5 and 1 planes of cations in turn, stress-free", "wanted": "its permittivity, soft modes and gap, as a capacitor's dielectric", "series": ["a (100) superlattice of rutile TiO₂ and another oxide, with 5 and 1 planes of cations in turn, stress-free: that oxide changes", "a (hkl) superlattice of rutile TiO₂ and ZrO₂, with 5 and 1 planes of cations in turn, stress-free: the layers' plane changes", "a (100) superlattice of rutile TiO₂ and ZrO₂, stress-free: the number of planes of each changes"], "method": "Plane-wave PAW DFT in VASP 6.6.1 (a patched build, r10 and r13), at 0 K and without spin, in a neutral periodic cell, Ti₁₀Zr₂O₂₄. It has a cutoff of 600 eV, mostly the GW potentials, a correction for Pulay stress, and 18 k-points, moved a quarter of a step off Γ. The learned potential PET-MAD searched for distortions from 34 shaken starts, and PBEsol relaxed its lowest 2 minima and went on from the lowest. Each functional relaxed the atoms and the lattice itself, and went on downhill wherever a vibration at Γ was unstable, alone or with a strain, whose stiffness was taken from the learned potential. So only distortions with this cell's period were tried. Force constants are by central differences: along all 105 directions in PBEsol, and along the soft and polar ones (20 in r²SCAN+rVV10 and 35 in the LDA) in the others, with PBEsol's between the rest. Optical permittivities and Born charges are by perturbation theory, which VASP doesn't have for meta-GGAs. So each permittivity that is labelled r²SCAN+rVV10 has that functional's structure and forces, but PBEsol's optical part and Born charges on that structure. For fields of 1 MV/cm, the atoms are relaxed at fixed strain under the field's forces on their zero-field Born charges, with the symmetry that the field leaves. Gaps are on a finer mesh through Γ. A hybrid's is for the r²SCAN+rVV10 structure, as PBEsol's gap there plus the hybrid's change from it on a coarse mesh. The dielectric-dependent hybrid is PBE0 with its share of exact exchange set to 1 over PBEsol's mean optical permittivity there. In the LDA the force constants and the relaxations in a field have a real-space grid twice as fine as the structure's, since the force on Zr is sensitive to it.", "definitions": "Permittivities are relative and at fixed strain, for one domain with classical ions at 0 K, and have no part from moving walls, hopping defects or carriers. a, b and c are the conventional axes of the ideal rutile structure, as this cell deforms them. Where it shears them, values along a, b and c are along the three perpendicular directions that lie nearest to them. A mean is a third of the trace. A numerical range is for every force constant being 0.1 eV/Å² stiffer or softer, and a permittivity is given as over a value where a direction that carries a dipole is too flat to resolve. The permittivity between two fields is the change in electric displacement over the change in field, each applied to the relaxed cell. An axis's soft mode is the lowest transverse vibration that gives at least a tenth of the ions' permittivity along it, or else the one that gives most. Where several give about a tenth, a slight change in the forces can change which that is. A negative frequency is an imaginary one. A polar distortion is one that allows a polarisation which the ions on their ideal sites wouldn't, and may be only a dopant's off-centring. Shifts are from the nearest ideal sites, less the anions' mean shift. Their polarisation has no part from the electrons, and includes that of the atoms that move around a dopant or vacancy, which isn't ferroelectricity. Space groups hold within 0.012 Å, and coordinations are Hoppe's effective ones. A cell's framework is the bonds of the cations on Ti's sites, up to 1.3 times each one's mean length. The cell counts as its phase while it keeps most of the ideal framework's bonds, gains few others, and keeps roughly its shape, so it may be tilted, distorted, or rebuilt around a dopant.", "known_errors": ["Against measurements, where the first method is judged by marks that were set beforehand. In these checks alone, a cell with any polar distortion counts as having a 1/ε of 0, since none of the measured crystals is ferroelectric.", "1/ε of rutile, anatase, SnO₂ and GeO₂ at room temperature, in r²SCAN+rVV10, PBEsol and the LDA: 7 values are off by a mean 27%, 31% and 21%, or with signs −23%, −31% and −19% (mark 20%). That misses.", "1/ε of rutile, titanates and BaZrO₃ under 50 K, in r²SCAN+rVV10, PBEsol and the LDA: 6 values are off by a mean 32%, 49% and 31%, or with signs −27%, −49% and −2.7% (mark 20%). That misses.", "1/ε between undoped oxides or their axes, in r²SCAN+rVV10, PBEsol and the LDA: 20 changes are off by 23%, 24% and 26% of their mean size (mark 50%); the sign is right in 20, 20 and 20 of 20 (mark 80%). That passes. Scored again afterwards, with each polar cell's own permittivity: 20 changes are off by 24%, 26% and 26% of their mean size; the sign is right in 20, 19 and 20 of 20.", "SrTiO₃'s permittivity between ±1 MV/cm at room temperature, from a fit that is probably extrapolated, and which of two directions in rutile a field lowers more, in r²SCAN+rVV10, PBEsol and the LDA: 1 value is off by 39%, 54% and 17%, or with signs 39%, 54% and 17% (mark 30%); the sign is right in 1, 1 and 1 of 1 (mark 100%). That misses.", "Undoped oxides' soft modes at room temperature, in r²SCAN+rVV10, PBEsol and the LDA: 11 values are off by a mean 17%, 27% and 15%, or with signs −14%, −27% and −9% (mark 15%). That misses.", "Undoped oxides' lattice constants at room temperature, in r²SCAN+rVV10, PBEsol and the LDA: 12 values are off by a mean 0.2%, 0.3% and 1.2%, or with signs −0.2%, −0.3% and −1.2% (mark 0.5%). That passes.", "Undoped oxides' optical permittivity, which for the first method is PBEsol's on its structure, in r²SCAN+rVV10, PBEsol and the LDA: 7 values are off by a mean 15%, 16% and 15%, or with signs 15%, 16% and 15% (mark 10%). That misses.", "Undoped oxides' gaps, mostly optical ones, in HSE06, the dielectric-dependent hybrid, r²SCAN+rVV10, PBEsol and the LDA: 18 values are off by a mean 8%, 6%, 29%, 42% and 40%, or with signs −2.6%, 3.0%, −29%, −42% and −40% (mark 10%); 11 changes are off by 38%, 20%, 38%, 48% and 43% of their mean size (mark 50%); the sign is right in 10, 11, 10, 9 and 10 of 11 (mark 80%). That passes.", "No superlattice has a check against measurements.", "Undoped rutile TiO₂ is much too soft here. Its permittivity in r²SCAN+rVV10 is about 270 along a and 440 along c, against a measured 90 and 167 at room temperature, and 115 and 251 at 4 K (Samara and Peercy). So it probably turns polar too readily with strain or dopants. In PBEsol even the stress-free crystal distorts, by its vibration at (½, ½, ¼), which the real one doesn't.", "A ferroelectric cell's permittivity is that of one frozen domain. So a dopant or strain that makes it more polar can lower it here, and yet raise it at room temperature, by bringing the Curie point nearer. No such permittivity has a check against measurements.", "A finer k-mesh moved a soft mode's force constant by up to 0.1 eV/Å² in rutile, anatase and SrTiO₃, which is about 3% of a permittivity of 100, and 30% of one of 1,000. Equivalent axes can differ by as much. Four cases were repeated whole on finer meshes, which moved their gaps by under 1%.", "In the first 63 repeats in Quantum ESPRESSO, with other potentials, PBEsol's 1/ε differed by a median 3%. Soft crystals differed more: KTaO₃'s permittivity was about 330 here and 2,500 there, and BaO's 109 and 75.", "The learned potential slightly favours polar forms. Of the first 135 cells that were searched again from another seed, two ended lower, by 1 and 4 meV per formula unit. "], "doubts": ["Some of these results are doubtful; see the notes after them."], "static_permittivity_normal_to_the_layers": {"r²SCAN+rVV10": 117, "PBEsol": 102}, "optical_permittivity_along_a_b_c": {"PBEsol on the r²SCAN+rVV10 structure": [6.93, 6.99, 8.01], "PBEsol": [6.77, 6.82, 7.67]}, "normal to the layers": {"static_permittivity's_numerical_range": {"r²SCAN+rVV10": [113, 122], "PBEsol": [99.0, 106]}, "permittivity_between_fields_of_±1_MV_per_cm": {"r²SCAN+rVV10": 120, "PBEsol": 101}, "polarisation_gained_in_each_field_uC_per_cm2": {"r²SCAN+rVV10": [10.55, 10.55], "PBEsol": [8.88, 8.88]}, "energy_stored_in_each_field_J_per_cm3": {"r²SCAN+rVV10": [5.31, 5.31], "PBEsol": [4.37, 4.37]}}, "soft_mode_along_a_b_c_per_cm": {"r²SCAN+rVV10": [136, 136, 84], "PBEsol": [140, 140, 107]}, "its_share_of_the_ions'_permittivity": {"r²SCAN+rVV10": [0.15, 0.61, 0.54], "PBEsol": [0.23, 0.39, 0.13]}, "the_cell's_lowest_and_highest_optical_vibration_per_cm": {"PBEsol": [48, 800]}, "gap_eV": {"r²SCAN+rVV10": 2.37, "PBEsol": 2.06, "HSE06": 3.55, "dielectric-dependent hybrid": 3.23}, "dielectric-dependent_hybrid's_share_of_exact_exchange": 0.137, "space_group": {"r²SCAN+rVV10": "P2, with a polar distortion", "PBEsol": "P2, with a polar distortion", "LDA": "P2, with a polar distortion"}, "a_b_c_A": {"r²SCAN+rVV10": [4.632, 4.62, 3.014], "PBEsol": [4.639, 4.629, 3.01]}, "angles_deg": {"r²SCAN+rVV10": [90.0, 90.0, 90.1], "PBEsol": [90.0, 90.0, 90.2]}, "volume_per_formula_unit_A3": {"r²SCAN+rVV10": 32.25, "PBEsol": 32.31}, "polarisation_of_the_ions'_shifts_by_formal_charges_uC_per_cm2": {"r²SCAN+rVV10": 11.9, "PBEsol": 19.8}, "what_explains_them_in_r²SCAN+rVV10": {"by_element": {"Ti": {"shortest_bond_A": 1.899, "coordination": 5.9, "largest_shift_A": 0.14}, "Zr": {"shortest_bond_A": 2.049, "coordination": 6.0, "largest_shift_A": 0.0}, "O": {"largest_shift_A": 0.14}}, "framework's_bonds": {"ideal": 72, "lost": 0, "new": 0}, "valence_edge": {"elements'_shares": {"O": 0.98}}, "conduction_edge": {"elements'_shares": {"Ti": 0.94}}}, "r²SCAN+rVV10_structure": {"cell_A": [[-0.006, 4.62, 0.0], [0.0, 0.0, 6.027], [13.897, -0.018, 0.0]], "fractional_positions": {"Ti": "0.0007 0.0092 0.0086; 0.4997 0.2576 0.1709; 0.0007 0.5092 0.0086; 0.4997 0.7576 0.1709; 0.0000 0.0090 0.3333; 0.5003 0.2576 0.4958; 0.0000 0.5090 0.3333; 0.5003 0.7576 0.4958; 0.9993 0.0092 0.6580; 0.9993 0.5092 0.6580", "Zr": "0.5000 0.2472 0.8333; 0.5000 0.7472 0.8333", "O": "0.3039 0.9967 0.1067; 0.6910 0.9968 0.2354; 0.8001 0.2463 0.0721; 0.1913 0.2465 0.2687; 0.3039 0.4967 0.1067; 0.6910 0.4968 0.2354; 0.8001 0.7463 0.0721; 0.1913 0.7465 0.2687; 0.3090 0.9968 0.4313; 0.6961 0.9967 0.5599; 0.8087 0.2465 0.3979; 0.1999 0.2463 0.5946; 0.3090 0.4968 0.4313; 0.6961 0.4967 0.5599; 0.8087 0.7465 0.3979; 0.1999 0.7463 0.5946; 0.2862 0.9967 0.7627; 0.7138 0.9967 0.9040; 0.8100 0.2470 0.7217; 0.1900 0.2470 0.9450; 0.2862 0.4967 0.7627; 0.7138 0.4967 0.9040; 0.8100 0.7470 0.7217; 0.1900 0.7470 0.9450"}}, "notes_on_the_results": {"doubts": ["The functionals differ more than twofold on the polarisation of its ions' shifts, so their static permittivities are for different states.", "In r²SCAN+rVV10, PBEsol and the LDA the cell is polar, so its permittivity may be a frozen ferroelectric's, and far from that at room temperature."]}, "run_times": ["a search with the learned potential PET-MAD (36 atoms): 261 s on 16 vCPUs (AMD EPYC).", "PBEsol relaxation in VASP, 3 runs (36 atoms): 554 to 787 s each on 32 vCPUs (AMD EPYC, Intel Xeon).", "PBEsol forces on displaced atoms in VASP, 7 runs (36 atoms): 921 to 2,521 s each on 32 vCPUs (AMD EPYC, Intel Xeon).", "r²SCAN+rVV10 relaxation in VASP, 2 runs (36 atoms): 1,302 to 2,274 s each on 32 vCPUs (AMD EPYC).", "PBEsol permittivity and Born charges by perturbation theory in VASP, 2 runs (36 atoms): 3,083 to 3,263 s each on 32 vCPUs (AMD EPYC).", "r²SCAN+rVV10 forces on displaced atoms in VASP, 7 runs (36 atoms): 1,493 to 5,502 s each on 32 vCPUs (AMD EPYC).", "LDA relaxation in VASP, 2 runs (36 atoms): 1,277 to 1,301 s each on 32 vCPUs (AMD EPYC).", "LDA forces on displaced atoms in VASP, 11 runs (36 atoms): 513 to 2,405 s each on 32 vCPUs (AMD EPYC, Intel Xeon).", "r²SCAN+rVV10 relaxation under constant forces in VASP (36 atoms): 2,393 s on 32 vCPUs (Intel Xeon).", "r²SCAN+rVV10 levels on a fine mesh in VASP (36 atoms): 788 s on 32 vCPUs (Intel Xeon).", "PBEsol relaxation under constant forces in VASP (36 atoms): 800 s on 32 vCPUs (AMD EPYC).", "PBEsol levels on a fine mesh in VASP, 2 runs (36 atoms): 285 to 402 s each on 32 vCPUs (AMD EPYC).", "LDA permittivity and Born charges by perturbation theory in VASP (36 atoms): 2,219 s on 32 vCPUs (AMD EPYC).", "LDA relaxation under constant forces in VASP, 2 runs (36 atoms): 840 to 1,262 s each on 32 vCPUs (AMD EPYC).", "LDA levels on a fine mesh in VASP (36 atoms): 332 s on 32 vCPUs (AMD EPYC).", "HSE06 single point in VASP (36 atoms): 1,567 s on 32 vCPUs (AMD EPYC).", "dielectric-dependent hybrid single point in VASP (36 atoms): 984 s on 32 vCPUs (Intel Xeon)."]}